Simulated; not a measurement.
{"formula": "Na5OsO6", "space_group": "C2/m", "property": "band gap", "method": {"name": "HSE06, without phonons or spin–orbit coupling", "program": "dft", "known_error": "In our one test on a magnet of a 4d or 5d metal HSE06's gap was about 2 eV wider than the measured one, and in 44 magnetic insulators of 3d metals it missed by 0.7 eV on average."}, "notes": ["Whether the gap is direct is judged in the zone of the magnetic cell, which is twice as large as the crystal's primitive cell and folds its bands.", "Spin–orbit coupling, which is left out, may change this gap.", "An atomic sphere holds only a third to three quarters of a 4d or 5d ion's spin.", "The remaining notes are on the crystal's structure and ground state.", "The magnetic orders were compared without spin–orbit coupling, which is strong on Os, and can change which is lowest.", "r²SCAN can choose the wrong magnetic order, or give one to a crystal that really has none."], "caution": "Some of these results are doubtful; see the notes after them.", "structure": {"cell": {"a": 5.637, "b": 9.681, "c": 5.546, "beta": 110.55}, "sites": [["Na", "2a", 0, 0, 0], ["Na", "4g", 0, 0.3234, 0], ["Na", "4h", 0, 0.1676, 0.5], ["Os", "2d", 0, 0.5, 0.5], ["O", "4i", 0.2998, 0, 0.7033], ["O", "8j", 0.2116, 0.3595, 0.717]], "relaxed_in": "r²SCAN", "starting_structure": "a calculated one from the Materials Project"}, "values": {"band_gap_eV": 1.42, "gap_type": "indirect", "least_direct_gap_eV": 1.49, "band_gap_with_spin_orbit_eV": null, "sizes_of_the_largest_moments_within_atomic_spheres_μB": {"Os": 0.42}}, "ground_state": {"method": "r²SCAN", "program": "dft", "energy_above_hull_meV_per_atom": 0, "band_gap_eV": 0.21, "band_gap_with_spin_orbit_eV": 0.2, "magnetic_order": "antiferromagnetic"}, "notes_on_the_results": {"notes": ["HSE06 can hold up moments and open a false gap in a compound of a 4d or 5d metal that is really a metal, as many ruthenates and molybdates are.", "HSE06 with spin–orbit coupling isn't set up here for magnets. The change that the coupling makes in r²SCAN would leave a gap of 1.41 eV, but what it does to this partly filled shell there needn't hold in HSE06."]}, "run_times": {"this_property": ["HSE06 single point with band energies, 2 runs (24 atoms, 30 k-points, spin-polarised): 73 s (bands at 10 k-points) and 91 s (bands at 14 k-points) on 16 vCPUs (AMD EPYC)."]}}